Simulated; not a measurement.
{"formula": "FeSb2Se4", "space_group": "C2/m", "property": "altermagnetism and spin splitting", "method": {"name": "r²SCAN+rVV10", "program": "dft", "known_error": "Its classing of a given order agreed with a second analysis for all 137 antiferromagnets in our tests, so it is as sure as the calculated order and structure."}, "notes": ["These values belong to the calculated collinear order, which may well not be the real one, and another order would have others.", "The values leave out spin–orbit coupling.", "The remaining notes are on the crystal's structure and ground state.", "Without a U, the gap in r²SCAN+rVV10 of a compound with moments on an open d shell can be several times too narrow.", "r²SCAN+rVV10 can choose the wrong magnetic order, or give one to a crystal that really has none."], "values": {"is_altermagnet": false, "largest_spin_moment_within_a_sphere_μB": 3.37}, "structure": {"cell": {"a": 12.862, "b": 3.981, "c": 15.284, "beta": 115.06}, "sites": [["Fe", "2a", 0, 0, 0], ["Fe", "2d", 0, 0.5, 0.5], ["Sb", "4i", 0.1472, 0, 0.3767], ["Sb", "4i", 0.2225, 0, 0.8689], ["Se", "4i", 0.153, 0, 0.5512], ["Se", "4i", 0.1551, 0, 0.1693], ["Se", "4i", 0.3877, 0, 0.0438], ["Se", "4i", 0.4861, 0, 0.3264]], "relaxed_in": "r²SCAN+rVV10", "starting_structure": "a calculated one from the Open Quantum Materials Database"}, "ground_state": {"method": "r²SCAN+rVV10", "program": "dft", "energy_above_hull_meV_per_atom": 39, "magnetic_order": "antiferromagnetic"}, "notes_on_the_results": {"notes": ["In the calculated order, spins are parallel out to 3.98 Å, and opposed in all of the Fe1–Fe1 pairs at 6.73 Å and in all of the Fe2–Fe2 pairs at 6.73 Å. An element's sites are numbered as they come in the structure. The real crystal's pattern can be another.", "It isn't an altermagnet, since a translation takes one spin's atoms to the other's, which makes the two spins' bands the same at every k-point. None of the orders that were searched is one."]}}